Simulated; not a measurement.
{"series": "GaN with n Ca on cation sites and n Ge on cation sites, in a cell of 48 formula units, stress-free", "what_changes": "the number n", "about": "These values are gathered from the members' own records, and the series may have further members that aren't given here. A pair of members is compared in the methods that have both. The methods disagree on it if two put it in opposite orders, each by more than any stated margin, and it's otherwise too close to tell if one is within that margin. Signs are counted likewise. A percentage is null where the mean size is within the margin. Agreement between methods doesn't show that they're right.", "quantities": [{"quantity": "the rock salt phase's energy over the wurtzite phase's, in meV per formula unit", "methods_and_checks": ["DFT, from structures that the learned potential PET-MAD proposed. Each semilocal functional has its own relaxations, and any other method is a single point on those of r²SCAN+rVV10. Rock salt's cations are always quasi-random. The nearest checks against measurements follow, for r²SCAN+rVV10. The dopant's share past which rock salt is lower than wurtzite, against where it first appears in films: 33% off on 4 values (mark 25%). This missed our marks. It's 49% against 35 to 40% in AlScN, 37% against 58% in ZnMgO, and 19% against 30% in AlCrN."], "members": [{"member": "n = 0 (Ga48N48)", "r²SCAN+rVV10": 891.3, "r²SCAN": 947.1, "PBEsol": 860.5, "LDA": 880.6, "HSE06": 955.1, "RPA@r²SCAN": 882.7}, {"member": "n = 2 (Ga44Ca2Ge2N48)", "r²SCAN+rVV10": 811.4, "r²SCAN": 866.5, "PBEsol": 774.1, "LDA": 789.2, "HSE06": 879.5}, {"member": "n = 4 (Ga40Ca4Ge4N48)", "r²SCAN+rVV10": 702.3, "r²SCAN": 756.7, "PBEsol": 661.5, "LDA": 670.9, "HSE06": 774.0}, {"member": "n = 6 (Ga36Ca6Ge6N48)", "note": "Its own record lists a doubt. In r²SCAN, the rock salt phase distorted past our own limit of 0.40 Å rms. In PBEsol, the rock salt phase distorted past our own limit of 0.40 Å rms. In LDA, the rock salt phase distorted past our own limit of 0.40 Å rms.", "r²SCAN+rVV10": 644.9, "HSE06": 701.5}, {"member": "n = 8 (Ga32Ca8Ge8N48)", "note": "No value, as the rock salt phase distorted past our own limit of 0.40 Å rms."}, {"member": "n = 12 (Ga24Ca12Ge12N48)", "note": "Its own record lists a doubt. In r²SCAN, the rock salt phase distorted past our own limit of 0.40 Å rms.", "r²SCAN+rVV10": 433.2, "PBEsol": 392.3, "LDA": 389.0, "HSE06": 496.0}], "agreement": {"margin": 2.0, "all methods": {"on_each_member's_sign": {"agree": 5, "disagree": 0}, "on_each_pair's_order": {"agree": 10, "disagree": 0}}, "HSE06 against r²SCAN+rVV10": {"on_each_member's_sign": {"agree": 5, "disagree": 0}, "on_each_pair's_order": {"agree": 10, "disagree": 0}, "mean_difference": 64.6, "mean_absolute_difference_as_percent_of_the_mean_size": 9.3, "mean_absolute_difference_in_changes_between_members_as_percent_of_their_mean_size": 3.3}, "PBEsol against r²SCAN+rVV10": {"on_each_member's_sign": {"agree": 4, "disagree": 0}, "on_each_pair's_order": {"agree": 6, "disagree": 0}, "mean_difference": -37.4, "mean_absolute_difference_as_percent_of_the_mean_size": 5.3, "mean_absolute_difference_in_changes_between_members_as_percent_of_their_mean_size": 2.3}, "LDA against r²SCAN+rVV10": {"on_each_member's_sign": {"agree": 4, "disagree": 0}, "on_each_pair's_order": {"agree": 6, "disagree": 0}, "mean_difference": -27.1, "mean_absolute_difference_as_percent_of_the_mean_size": 3.8, "mean_absolute_difference_in_changes_between_members_as_percent_of_their_mean_size": 7.4}, "r²SCAN against r²SCAN+rVV10": {"on_each_member's_sign": {"agree": 3, "disagree": 0}, "on_each_pair's_order": {"agree": 3, "disagree": 0}, "mean_difference": 55.1, "mean_absolute_difference_as_percent_of_the_mean_size": 6.9, "mean_absolute_difference_in_changes_between_members_as_percent_of_their_mean_size": 0.7}}}, {"quantity": "the wurtzite phase's gap, in eV", "methods_and_checks": ["DFT, from structures that the learned potential PET-MAD proposed. Each semilocal functional has its own relaxations, and any other method is a single point on those of r²SCAN+rVV10. The gap counts a defect's level. The nearest checks against measurements follow. The HSE06 gap, against AlScN, AlBN, AlYN and ZnMgO films: 12% off on 13 values (mark 10%); the changes are 39% off; 7 of 8 go the right way. This missed our marks."], "members": [{"member": "n = 0 (Ga48N48)", "r²SCAN+rVV10": 2.37, "r²SCAN": 2.36, "PBEsol": 1.89, "LDA": 2.13, "HSE06": 3.26, "G₀W₀@r²SCAN": 3.6}, {"member": "n = 2 (Ga44Ca2Ge2N48)", "r²SCAN+rVV10": 2.18, "r²SCAN": 2.17, "PBEsol": 1.71, "LDA": 1.94, "HSE06": 3.1}, {"member": "n = 4 (Ga40Ca4Ge4N48)", "r²SCAN+rVV10": 1.77, "r²SCAN": 1.76, "PBEsol": 1.32, "LDA": 1.52, "HSE06": 2.69}, {"member": "n = 6 (Ga36Ca6Ge6N48)", "r²SCAN+rVV10": 1.33, "r²SCAN": 1.31, "PBEsol": 0.93, "LDA": 1.13, "HSE06": 2.21}, {"member": "n = 8 (Ga32Ca8Ge8N48)", "r²SCAN+rVV10": 1.3, "r²SCAN": 1.29, "PBEsol": 0.92, "LDA": 1.1, "HSE06": 2.16}, {"member": "n = 12 (Ga24Ca12Ge12N48)", "r²SCAN+rVV10": 1.07, "r²SCAN": 1.06, "PBEsol": 0.7, "LDA": 0.85, "HSE06": 1.9}], "agreement": {"margin": 0.03, "all methods": {"on_each_member's_sign": {"agree": 6, "disagree": 0}, "on_each_pair's_order": {"agree": 14, "disagree": 0, "too_close_to_tell": 1}}, "r²SCAN against r²SCAN+rVV10": {"on_each_member's_sign": {"agree": 6, "disagree": 0}, "on_each_pair's_order": {"agree": 14, "disagree": 0, "too_close_to_tell": 1}, "mean_difference": -0.0117, "mean_absolute_difference_as_percent_of_the_mean_size": 0.7, "mean_absolute_difference_in_changes_between_members_as_percent_of_their_mean_size": 0.5}, "PBEsol against r²SCAN+rVV10": {"on_each_member's_sign": {"agree": 6, "disagree": 0}, "on_each_pair's_order": {"agree": 14, "disagree": 0, "too_close_to_tell": 1}, "mean_difference": -0.425, "mean_absolute_difference_as_percent_of_the_mean_size": 25.4, "mean_absolute_difference_in_changes_between_members_as_percent_of_their_mean_size": 9.1}, "LDA against r²SCAN+rVV10": {"on_each_member's_sign": {"agree": 6, "disagree": 0}, "on_each_pair's_order": {"agree": 14, "disagree": 0, "too_close_to_tell": 1}, "mean_difference": -0.225, "mean_absolute_difference_as_percent_of_the_mean_size": 13.5, "mean_absolute_difference_in_changes_between_members_as_percent_of_their_mean_size": 4.1}, "HSE06 against r²SCAN+rVV10": {"on_each_member's_sign": {"agree": 6, "disagree": 0}, "on_each_pair's_order": {"agree": 14, "disagree": 0, "too_close_to_tell": 1}, "mean_difference": 0.883, "mean_absolute_difference_as_percent_of_the_mean_size": 52.9, "mean_absolute_difference_in_changes_between_members_as_percent_of_their_mean_size": 6.7}}}, {"quantity": "the barrier to uniform reversal by the layered hexagonal structure, in meV per formula unit", "methods_and_checks": ["DFT, from structures that the learned potential PET-MAD proposed. Each semilocal functional has its own relaxations, and any other method is a single point on those of r²SCAN+rVV10. A barrier is its top over the starting state, so it leaves out the larger climb from any lower structure on the way. Barriers have no measured values. The nearest checks against measurements follow, for r²SCAN+rVV10. The steepest slope of a uniform reversal's energy against its polarisation, in stress-free cells, against alloy films' coercive fields: 4.0 times as large on 9 values (mark 50%). This missed our marks. In clamped AlScN it's 6 times. Films switch by nuclei and moving walls. That slope's relative changes, against those of coercive fields: the changes are 39% off; 12 of 14 go the right way. This met our marks."], "members": [{"member": "n = 0 (Ga48N48)", "r²SCAN+rVV10": 490.2, "r²SCAN": 495.4, "PBEsol": 468.1, "LDA": 487.0, "HSE06": 489.7, "RPA@r²SCAN": 488.3}, {"member": "n = 2 (Ga44Ca2Ge2N48)", "r²SCAN+rVV10": 463.2, "r²SCAN": 470.2, "PBEsol": 438.3, "LDA": 454.0, "HSE06": 467.1}, {"member": "n = 4 (Ga40Ca4Ge4N48)", "r²SCAN+rVV10": 421.7, "r²SCAN": 430.8, "PBEsol": 394.6, "LDA": 406.4, "HSE06": 430.1}, {"member": "n = 6 (Ga36Ca6Ge6N48)", "r²SCAN+rVV10": 398.8, "r²SCAN": 408.0, "PBEsol": 370.3, "LDA": 380.2, "HSE06": 408.9}, {"member": "n = 8 (Ga32Ca8Ge8N48)", "r²SCAN+rVV10": 392.3, "r²SCAN": 402.3, "PBEsol": 359.4, "LDA": 366.5, "HSE06": 405.6}, {"member": "n = 12 (Ga24Ca12Ge12N48)", "r²SCAN+rVV10": 340.4, "r²SCAN": 348.4, "PBEsol": 307.5, "LDA": 311.5, "HSE06": 353.3}], "agreement": {"margin": 2.0, "all methods": {"on_each_member's_sign": {"agree": 6, "disagree": 0}, "on_each_pair's_order": {"agree": 15, "disagree": 0}}, "r²SCAN against r²SCAN+rVV10": {"on_each_member's_sign": {"agree": 6, "disagree": 0}, "on_each_pair's_order": {"agree": 15, "disagree": 0}, "mean_difference": 8.08, "mean_absolute_difference_as_percent_of_the_mean_size": 1.9, "mean_absolute_difference_in_changes_between_members_as_percent_of_their_mean_size": 3.2}, "PBEsol against r²SCAN+rVV10": {"on_each_member's_sign": {"agree": 6, "disagree": 0}, "on_each_pair's_order": {"agree": 15, "disagree": 0}, "mean_difference": -28.1, "mean_absolute_difference_as_percent_of_the_mean_size": 6.7, "mean_absolute_difference_in_changes_between_members_as_percent_of_their_mean_size": 8.1}, "LDA against r²SCAN+rVV10": {"on_each_member's_sign": {"agree": 6, "disagree": 0}, "on_each_pair's_order": {"agree": 15, "disagree": 0}, "mean_difference": -16.8, "mean_absolute_difference_as_percent_of_the_mean_size": 4.0, "mean_absolute_difference_in_changes_between_members_as_percent_of_their_mean_size": 18.4}, "HSE06 against r²SCAN+rVV10": {"on_each_member's_sign": {"agree": 6, "disagree": 0}, "on_each_pair's_order": {"agree": 15, "disagree": 0}, "mean_difference": 8.02, "mean_absolute_difference_as_percent_of_the_mean_size": 2.0, "mean_absolute_difference_in_changes_between_members_as_percent_of_their_mean_size": 9.9}}}, {"quantity": "the barrier on the lowest free path found, in meV per formula unit", "methods_and_checks": ["DFT, from structures that the learned potential PET-MAD proposed. Each semilocal functional has its own relaxations, and any other method is a single point on those of r²SCAN+rVV10. A barrier is its top over the starting state, so it leaves out the larger climb from any lower structure on the way. On a free path the rows of atoms needn't reverse in step, so its barrier depends on the cell's size. The main method is r²SCAN+rVV10. The other methods have only the saddle that is highest in the main one. Barriers have no measured values. The nearest checks against measurements follow, for r²SCAN+rVV10. The steepest slope of a uniform reversal's energy against its polarisation, in stress-free cells, against alloy films' coercive fields: 4.0 times as large on 9 values (mark 50%). This missed our marks. In clamped AlScN it's 6 times. Films switch by nuclei and moving walls. That slope's relative changes, against those of coercive fields: the changes are 39% off; 12 of 14 go the right way. This met our marks."], "members": [{"member": "n = 0 (Ga48N48)", "r²SCAN+rVV10": 126.2, "r²SCAN": 120.0, "PBEsol": 118.5, "LDA": 126.6, "HSE06": 116.4}, {"member": "n = 2 (Ga44Ca2Ge2N48)", "r²SCAN+rVV10": 111.3, "r²SCAN": 105.2, "PBEsol": 104.3, "LDA": 111.7, "HSE06": 101.7}, {"member": "n = 4 (Ga40Ca4Ge4N48)", "r²SCAN+rVV10": 95.3, "r²SCAN": 89.8, "PBEsol": 88.1, "LDA": 94.4, "HSE06": 86.3}, {"member": "n = 6 (Ga36Ca6Ge6N48)", "r²SCAN+rVV10": 83.3, "r²SCAN": 78.9, "PBEsol": 77.3, "LDA": 82.1, "HSE06": 75.9}, {"member": "n = 8 (Ga32Ca8Ge8N48)", "r²SCAN+rVV10": 80.6, "r²SCAN": 77.0, "PBEsol": 75.0, "LDA": 79.5, "HSE06": 75.9}, {"member": "n = 12 (Ga24Ca12Ge12N48)", "r²SCAN+rVV10": 60.6, "r²SCAN": 60.7, "PBEsol": 58.5, "LDA": 59.2, "HSE06": 61.1}], "agreement": {"margin": 2.0, "all methods": {"on_each_member's_sign": {"agree": 6, "disagree": 0}, "on_each_pair's_order": {"agree": 14, "disagree": 0, "too_close_to_tell": 1}}, "r²SCAN against r²SCAN+rVV10": {"on_each_member's_sign": {"agree": 6, "disagree": 0}, "on_each_pair's_order": {"agree": 14, "disagree": 0, "too_close_to_tell": 1}, "mean_difference": -4.28, "mean_absolute_difference_as_percent_of_the_mean_size": 4.6, "mean_absolute_difference_in_changes_between_members_as_percent_of_their_mean_size": 9.3}, "PBEsol against r²SCAN+rVV10": {"on_each_member's_sign": {"agree": 6, "disagree": 0}, "on_each_pair's_order": {"agree": 15, "disagree": 0}, "mean_difference": -5.93, "mean_absolute_difference_as_percent_of_the_mean_size": 6.4, "mean_absolute_difference_in_changes_between_members_as_percent_of_their_mean_size": 7.8}, "LDA against r²SCAN+rVV10": {"on_each_member's_sign": {"agree": 6, "disagree": 0}, "on_each_pair's_order": {"agree": 15, "disagree": 0}, "mean_difference": -0.633, "mean_absolute_difference_as_percent_of_the_mean_size": 1.0, "mean_absolute_difference_in_changes_between_members_as_percent_of_their_mean_size": 3.2}, "HSE06 against r²SCAN+rVV10": {"on_each_member's_sign": {"agree": 6, "disagree": 0}, "on_each_pair's_order": {"agree": 14, "disagree": 0, "too_close_to_tell": 1}, "mean_difference": -6.67, "mean_absolute_difference_as_percent_of_the_mean_size": 7.4, "mean_absolute_difference_in_changes_between_members_as_percent_of_their_mean_size": 15.7}}}, {"quantity": "the polarisation that reverses by the layered hexagonal structure, in μC/cm²", "methods_and_checks": ["DFT, from structures that the learned potential PET-MAD proposed. Each semilocal functional has its own relaxations, and any other method is a single point on those of r²SCAN+rVV10. The nearest checks against measurements follow, for r²SCAN+rVV10. The polarisation, against the remanent one of AlScN, AlBN, AlYN, AlGdN, GaScN and ZnMgO films: 7% off on 15 values (mark 10%); the changes are 37% off; 6 of 6 go the right way. This met our marks."], "members": [{"member": "n = 0 (Ga48N48)", "r²SCAN+rVV10": 134.2, "r²SCAN": 133.5, "PBEsol": 133.7, "LDA": 136.6}, {"member": "n = 2 (Ga44Ca2Ge2N48)", "r²SCAN+rVV10": 132.2, "r²SCAN": 131.6, "PBEsol": 131.8, "LDA": 134.6}, {"member": "n = 4 (Ga40Ca4Ge4N48)", "r²SCAN+rVV10": 130.9, "r²SCAN": 130.2, "PBEsol": 130.4, "LDA": 133.1}, {"member": "n = 6 (Ga36Ca6Ge6N48)", "r²SCAN+rVV10": 127.7, "r²SCAN": 127.0, "PBEsol": 127.3, "LDA": 129.9}, {"member": "n = 8 (Ga32Ca8Ge8N48)", "r²SCAN+rVV10": 125.4, "r²SCAN": 124.7, "PBEsol": 125.1, "LDA": 127.6}, {"member": "n = 12 (Ga24Ca12Ge12N48)", "r²SCAN+rVV10": 118.5, "r²SCAN": 118.0, "PBEsol": 118.3, "LDA": 120.7}], "agreement": {"margin": 0.3, "all methods": {"on_each_member's_sign": {"agree": 6, "disagree": 0}, "on_each_pair's_order": {"agree": 15, "disagree": 0}}, "r²SCAN against r²SCAN+rVV10": {"on_each_member's_sign": {"agree": 6, "disagree": 0}, "on_each_pair's_order": {"agree": 15, "disagree": 0}, "mean_difference": -0.65, "mean_absolute_difference_as_percent_of_the_mean_size": 0.5, "mean_absolute_difference_in_changes_between_members_as_percent_of_their_mean_size": 1.3}, "PBEsol against r²SCAN+rVV10": {"on_each_member's_sign": {"agree": 6, "disagree": 0}, "on_each_pair's_order": {"agree": 15, "disagree": 0}, "mean_difference": -0.383, "mean_absolute_difference_as_percent_of_the_mean_size": 0.3, "mean_absolute_difference_in_changes_between_members_as_percent_of_their_mean_size": 2.1}, "LDA against r²SCAN+rVV10": {"on_each_member's_sign": {"agree": 6, "disagree": 0}, "on_each_pair's_order": {"agree": 15, "disagree": 0}, "mean_difference": 2.27, "mean_absolute_difference_as_percent_of_the_mean_size": 1.8, "mean_absolute_difference_in_changes_between_members_as_percent_of_their_mean_size": 1.6}}}]}